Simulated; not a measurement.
{"series": "Knocking atoms off Ge(100)-(2×1), with one SH and one H on each dimer, and every SH on the same side of the row, along the normal", "what_changes": "the kicked atoms", "about": "These values are gathered from the members' own records, and the series may have further members that aren't given here. A pair of members is compared in the methods that have both. The methods disagree on it if two put it in opposite orders, each by more than any stated margin, and it's otherwise too close to tell if one is within that margin. Signs are counted likewise. A percentage is null where the mean size is within the margin. Agreement between methods doesn't show that they're right.", "quantities": [{"quantity": "the least kick that takes it off, in eV", "methods_and_checks": ["Molecular dynamics in r²SCAN in VASP, on few k-points, with each threshold found to within 3%. Where surfaces are compared, each has one site, chosen for its few bonds to the host, and beside a foreign atom if any is. It needn't be the easiest site. A group's atoms all get the same velocity, and the threshold for a recoil of just one of them could be quite different. A sample was searched again in other functionals. Three thresholds in r²SCAN were checked against electron-beam damage. A threshold's largest part is the energy to free an atom, which was checked by 24 elements' cohesive energies, without zero-point or spin–orbit terms. In r²SCAN those are a mean of 0.36 eV (6%) off, and the differences between elements 0.51 eV (25%), of which 94% have the right sign. The three thresholds meet the marks that were set beforehand, but those differences miss theirs, of 20%, so a comparison between elemental solids is rough."], "members": [{"member": "Ge(SH) from atom 54, with 3 bonds to Ge", "note": "After a weaker kick it comes back while moving fast sideways, and might then bounce off.", "r²SCAN": 6.75}, {"member": "GeH from atom 50, with 3 bonds to Ge", "note": "After a weaker kick it comes back while moving fast sideways, and might then bounce off.", "r²SCAN": 7.77}, {"member": "H from atom 76, with 1 bond to Ge", "r²SCAN": 3.23}, {"member": "H from atom 81, with 1 bond to S", "note": "After a weaker kick it comes back while moving fast sideways, and might then bounce off.", "r²SCAN": 4.44}, {"member": "SH from atom 72, with 1 bond to Ge", "r²SCAN": 3.24}]}, {"quantity": "the frozen removal energy, in eV", "methods_and_checks": ["In VASP, on few k-points. The energy to take the kicked atoms far away with every atom frozen, theirs and the slab's, as single points on the r²SCAN structure. The slab and the free atoms are each neutral, and each the lowest that a few starting spins led to. The other methods start from r²SCAN's electronic states, and only rVV10 has long-range dispersion. Nothing relaxes, so it's more than a desorption energy. It can't be measured."], "members": [{"member": "Ge(SH) from atom 54, with 3 bonds to Ge", "r²SCAN": 5.0, "r²SCAN+rVV10": 5.28, "PBEsol": 4.96, "RPBE": 3.95, "HSE06": 5.09}, {"member": "GeH from atom 50, with 3 bonds to Ge", "r²SCAN": 5.63, "r²SCAN+rVV10": 5.81, "PBEsol": 5.55, "RPBE": 4.61, "HSE06": 5.8}, {"member": "H from atom 76, with 1 bond to Ge", "r²SCAN": 3.16, "r²SCAN+rVV10": 3.17, "PBEsol": 3.15, "RPBE": 2.94, "HSE06": 3.14}, {"member": "H from atom 81, with 1 bond to S", "r²SCAN": 3.69, "r²SCAN+rVV10": 3.71, "PBEsol": 3.73, "RPBE": 3.48, "HSE06": 3.77}, {"member": "SH from atom 72, with 1 bond to Ge", "r²SCAN": 2.97, "r²SCAN+rVV10": 3.1, "PBEsol": 3.27, "RPBE": 2.68, "HSE06": 3.0}], "agreement": {"margin": 0.1, "all methods": {"on_each_member's_sign": {"agree": 5, "disagree": 0}, "on_each_pair's_order": {"agree": 9, "disagree": 1}}, "r²SCAN+rVV10 against r²SCAN": {"on_each_member's_sign": {"agree": 5, "disagree": 0}, "on_each_pair's_order": {"agree": 9, "disagree": 0, "too_close_to_tell": 1}, "mean_difference": 0.124, "mean_absolute_difference_as_percent_of_the_mean_size": 3.0, "mean_absolute_difference_in_changes_between_members_as_percent_of_their_mean_size": 9.8}, "PBEsol against r²SCAN": {"on_each_member's_sign": {"agree": 5, "disagree": 0}, "on_each_pair's_order": {"agree": 9, "disagree": 1}, "mean_difference": 0.042, "mean_absolute_difference_as_percent_of_the_mean_size": 2.3, "mean_absolute_difference_in_changes_between_members_as_percent_of_their_mean_size": 11.7}, "RPBE against r²SCAN": {"on_each_member's_sign": {"agree": 5, "disagree": 0}, "on_each_pair's_order": {"agree": 10, "disagree": 0}, "mean_difference": -0.558, "mean_absolute_difference_as_percent_of_the_mean_size": 13.6, "mean_absolute_difference_in_changes_between_members_as_percent_of_their_mean_size": 34.6}, "HSE06 against r²SCAN": {"on_each_member's_sign": {"agree": 5, "disagree": 0}, "on_each_pair's_order": {"agree": 10, "disagree": 0}, "mean_difference": 0.07, "mean_absolute_difference_as_percent_of_the_mean_size": 1.9, "mean_absolute_difference_in_changes_between_members_as_percent_of_their_mean_size": 6.1}}}]}